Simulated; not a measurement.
{"formula": "Cu2ZnGeTe4", "space_group": "I-42m", "property": "Raman spectrum", "method": {"name": "harmonic modes at Γ, from force constants by displacements in r²SCAN+rVV10", "program": "The DFT code, with our own scripts for the modes and their symmetries", "known_error": "In our tests on 8 metals, half of 23 measured Raman lines were met within 2.1%, but three were 13 to 15% off."}, "notes": ["Only a few kinds of bond are examined in naming a mode's motion, so it may also stretch others.", "The lines' areas aren't calculated.", "The k-points can move a metal's low modes far: in our tests a denser mesh raised one by half in one metal, and made a large imaginary one real in another.", "The values leave out spin–orbit coupling.", "The remaining notes are on the crystal's structure and ground state.", "r²SCAN+rVV10 puts Cu's and Ag's filled d levels too high, so such a compound's gap is typically 0.6 to 1.1 eV too narrow, and can close."], "caution": "Some of these results are doubtful; see the notes after them.", "structure": {"cell": {"a": 5.994, "c": 11.917}, "sites": [["Cu", "4d", 0, 0.5, 0.25], ["Zn", "2a", 0, 0, 0], ["Ge", "2b", 0, 0, 0.5], ["Te", "8i", 0.2487, 0.2487, 0.3674]], "relaxed_in": "r²SCAN+rVV10", "starting_structure": "a calculated one from the Materials Project"}, "values": {"lines_allowed_by_symmetry": 14, "strongest_line_cm-1": null, "strongest_line_percent_of_area": null, "strongest_line_efficiency_1e-9_per_cm_per_sr": null, "total_efficiency_1e-9_per_cm_per_sr": null, "lines": [{"frequency_cm-1": 53, "symmetry": "E", "kinetic_energy_and_motion": "Te 56%, Cu 22%, Zn 15%"}, {"frequency_cm-1": 70, "symmetry": "B1", "kinetic_energy_and_motion": "Cu 57%, Te 43%"}, {"frequency_cm-1": 79, "symmetry": "E", "kinetic_energy_and_motion": "Te 62%, Cu 20%"}, {"frequency_cm-1": 79, "symmetry": "B2", "kinetic_energy_and_motion": "Te 52%, Zn 30%, Ge 18%"}, {"frequency_cm-1": 130, "symmetry": "A1", "kinetic_energy_and_motion": "Te 100%"}, {"frequency_cm-1": 148, "symmetry": "A1", "kinetic_energy_and_motion": "Te 100%"}, {"frequency_cm-1": 153, "symmetry": "E", "kinetic_energy_and_motion": "Cu 46%, Zn 44%"}, {"frequency_cm-1": 154, "symmetry": "B2", "kinetic_energy_and_motion": "Cu 82%; stretches Cu–Te"}, {"frequency_cm-1": 174, "symmetry": "E", "kinetic_energy_and_motion": "Te 40%, Cu 34%, Zn 25%; stretches Cu–Te"}, {"frequency_cm-1": 184, "symmetry": "E", "kinetic_energy_and_motion": "Cu 61%, Te 39%; stretches Cu–Te"}, {"frequency_cm-1": 185, "symmetry": "B2", "kinetic_energy_and_motion": "Zn 50%, Te 47%"}, {"frequency_cm-1": 186, "symmetry": "B1", "kinetic_energy_and_motion": "Te 57%, Cu 43%; stretches Cu–Te"}, {"frequency_cm-1": 208, "symmetry": "E", "kinetic_energy_and_motion": "Ge 71%, Te 29%; stretches Ge–Te"}, {"frequency_cm-1": 227, "symmetry": "B2", "kinetic_energy_and_motion": "Ge 69%, Te 23%; stretches Ge–Te"}], "optical_modes_by_where_symmetry_allows_them": {"Raman": "2A1 + 2B1", "Raman and infrared": "4B2 + 6E", "neither Raman nor infrared": "A2"}}, "ground_state": {"method": "r²SCAN+rVV10", "program": "dft", "energy_above_hull_meV_per_atom": 14, "magnetic_order": "none"}, "notes_on_the_results": {"notes": ["In r²SCAN+rVV10 the crystal has no gap, so any laser would be in resonance.", "A separate calculation of its harmonic spectrum, by frozen waves, found no imaginary mode at its own wavevectors."]}, "run_times": {"this_property": ["r²SCAN+rVV10 finite-difference Γ-point phonons with their ground state (8 atoms, 432 k-points): 6.9 min on 16 vCPUs (AMD EPYC)."]}}